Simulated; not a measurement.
{"formula": "MnAu8In2", "space_group": "Immm", "property": "magnetocrystalline anisotropy and orbital moments", "method": {"name": "r²SCAN with spin–orbit coupling, in the projected form, by second variation, summed by tetrahedra", "program": "dft", "known_error": "On 20 ferromagnetic metals in our tests, given their measured structures and orders, it had the measured easy direction for 16 and the anisotropy constant within a factor of two for 10, but another order can reverse its sign. r²SCAN has no unique form for spins that can tilt. On 60 random magnets with small cells, in the DFT code but with smearing, older PAW data and coarser k-meshes, the spin–orbit part in its multicollinear form, which we trust less, differed from the projected form's by a median of 21%, and had the other sign for 6. In the projected form, second variation came within 10% of self-consistent runs for 56 of the 58 of those that had both."}, "notes": ["These values belong to the calculated collinear order, which may well not be the real one, and another order would have others.", "The anisotropy field is 2K/M, the magnetic hardness is √(K/μ₀M²), and the bound on the energy product is for a coercivity as large as that field.", "With so heavy an element, second variation can be a third off a self-consistent result.", "The anisotropy is for 0 K, and includes the dipolar energy. We haven't tested the orbital moments against measurements.", "An element's sites are numbered as they come in the structure.", "The remaining notes are on the crystal's structure and ground state.", "r²SCAN can give a metal moments that are too large, or that the real one lacks, and can choose the wrong order."], "caution": "The crystal's structure or ground state is in some doubt; see the notes after the results.", "values": {"anisotropy_constant_MJ_per_m3": 0.24, "anisotropy_energy_meV_per_magnetic_atom": 0.31, "easy_axis": "a", "hard_axis": "c", "direction_is_clear_of_the_k_point_error": true, "anisotropy_field_T": 2.4, "magnetic_hardness_parameter": 2.17, "bound_on_the_energy_product_kJ_per_m3": 13, "spin_magnetisation_T": 0.25, "orbital_moments_μB": {"spins along a": {"Au1": 0.01, "Au2": 0.01}, "spins along b": {"Au1": 0.01, "Au2": 0.009}}}, "structure": {"cell": {"a": 4.022, "b": 8.47, "c": 12.135}, "sites": [["Mn", "2a", 0, 0, 0], ["Au", "4h", 0, 0.2647, 0.5], ["Au", "4j", 0.5, 0, 0.1729], ["Au", "8l", 0, 0.2521, 0.1626], ["In", "4i", 0, 0, 0.3576]], "relaxed_in": "r²SCAN", "starting_structure": "a calculated one from the Alexandria database"}, "ground_state": {"method": "r²SCAN", "program": "dft", "energy_above_hull_meV_per_atom": 16, "magnetic_order": "ferromagnetic", "kind_of_order_is_decided_in_this_method": false}, "notes_on_the_results": {"notes": ["Spin–orbit coupling is added to the collinear state by second variation. In r²SCAN the spin moments within atomic spheres are Mn 4.33 μB.", "The easiest direction is a. Spins along b cost 0.309 meV per magnetic atom more, and along c, the hardest, 0.445. The barrier between the first two is K = 0.240 MJ/m³, to within about 0.036 from the k-points and how they are summed.", "In meV per magnetic atom, the energy along b less that along a is made of +0.218 from spin–orbit coupling in second variation with smearing, +0.049 from removing the smearing and +0.042 from the dipolar fields between the atoms (without a sample's shape). Half the change in each element's spin–orbit energy is Mn −0.006, Au +0.311, In −0.056. That splits what two elements cause together equally between them, and would add up to the first part if second order were exact.", "Orbital moments are means over a site's atoms, projected on orthogonalised (Löwdin) atomic orbitals, in second variation, and positive where parallel to the atom's spin.", "The dipolar part is summed over the spin density of the run without spin–orbit coupling. It leaves out each atom's field on itself, taking an atom to be all the points that lie nearest to it.", "In its projected form, r²SCAN sees the spin density only along the direction that is being tested, so a tilt of the spins away from that direction has no exchange field.", "The finest k-mesh has 1,512 points. The directions' energies are summed on it by tetrahedra, which have no smearing but converge more slowly with the k-mesh. The density, the spin and orbital moments and the elements' shares have a Gaussian smearing of 0.1 eV. The PAW data and the cutoff, of 528 eV, are the defaults of the DFT code.", "The remaining notes are on the crystal's structure and ground state.", "The crystal's relaxation moved far from the starting structure.", "The magnetic order is undecided, since the lowest states are too close to rank with confidence."]}, "run_times": {"this_property": ["r²SCAN single point (11 atoms, 189 k-points, spin-polarised): 29 s on 8 vCPUs (Intel Xeon).", "NumPy and SciPy, dipolar sum over the spin density: 7 s on 8 vCPUs (Intel Xeon).", "r²SCAN single point with force-theorem magnetic anisotropy, continued from the converged state (11 atoms, 189 k-points, 1,512-point k-mesh for the non-self-consistent bands, spin-polarised): 3.8 min on 8 vCPUs (Intel Xeon).", "Together these used 35 vCPU-minutes."]}}